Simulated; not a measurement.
{"formula": "Ba3CuIn", "space_group": "C2/m", "property": "plasma frequency and Fermi velocity", "method": {"name": "r²SCAN", "program": "The DFT code and BoltzTraP2 26.3.1", "known_error": "In our tests on 28 metals, its plasma frequencies missed the measured ones by 13% in the median and were mostly too high, most of all in the magnets Fe and FeSn, at 1.7 and 2.6 times the measured."}, "notes": ["BoltzTraP2 interpolated the bands from 1026 irreducible k-points. The sums over the Fermi surface are at 300 K, without spin–orbit coupling. The plasma frequency is Drude's, unscreened. All electrons are taken to have one mean free path λ, which isn't calculated. Correlations that make electrons heavier are left out.", "These are the figures of the magnetic order that is given, and can change much with that order.", "The remaining notes are on the crystal's structure and ground state.", "r²SCAN can give a metal moments that are too large, or that the real one lacks, and can choose the wrong order."], "structure": {"cell": {"a": 19.42, "b": 4.447, "c": 10, "beta": 92.49}, "sites": [["Ba", "4i", 0.0392, 0, 0.3271], ["Ba", "4i", 0.2498, 0, 0.6987], ["Ba", "4i", 0.3911, 0, 0.0527], ["Cu", "4i", 0.2302, 0, 0.032], ["In", "4i", 0.3896, 0, 0.4164]], "relaxed_in": "r²SCAN", "starting_structure": "a calculated one from the Alexandria database"}, "values": {"plasma_frequency_eV": 1.98, "rms_fermi_velocity_1e5_m_per_s": 3.08, "resistivity_times_mean_free_path_1e-16_ohm_m2": 44.7, "lowest_plasma_frequency_eV": 1.29, "highest_plasma_frequency_eV": 2.72, "resistivity_times_mean_free_path_along_best_axis_1e-16_ohm_m2": 29.1, "resistivity_times_mean_free_path_along_worst_axis_1e-16_ohm_m2": 78.7, "spin_polarisation_of_current_percent": -6}, "ground_state": {"method": "r²SCAN", "program": "dft", "energy_above_hull_meV_per_atom": 85, "magnetic_order": "ferromagnetic"}, "notes_on_the_results": {"notes": ["The plasma frequency is 2.72 eV along b, 1.63 along c and 1.29 normal to the bc plane, with a root mean square of 1.98.", "The resistivity times λ is 29.1 × 10⁻¹⁶ Ω m² along b, 50.0 at 5° from c and 78.7 at 5° from the normal to the bc plane, with a harmonic mean of 44.7.", "The mean plasma frequency is 1.35 eV for the majority spin and 1.44 eV for the minority spin, which add in squares. In these sums the two spins have 0.15 and 0.52 states per eV and atom, with root-mean-square velocities of 4.43 and 2.56 × 10⁵ m/s. With one relaxation time, the current's spin polarisation is 6%, in favour of the minority spin."]}, "run_times": {"this_property": ["r²SCAN single point with band energies, 8 runs (10 atoms, 240 k-points, spin-polarised): from 58 s (bands at 60 k-points) to 1.8 min (bands at 513 k-points) on 16 vCPUs (AMD EPYC), summing to 11 min.", "BoltzTraP2, band interpolation and Boltzmann transport, 4 runs (10 atoms, 15 bands): from 3 s (60 irreducible k-points) to 8 s (1,026 irreducible k-points) on 4 vCPUs (AMD EPYC), summing to 20 s.", "Together these used 3.0 vCPU-hours."]}}